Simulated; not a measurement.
{"formula": "Ba2Ga2SiO7", "space_group": "P2_1", "property": "refractive index and optical absorption", "method": {"name": "r²SCAN by independent particles, moved to HSE06's gap, without excitons, local fields, phonons or spin–orbit coupling", "program": "dft", "known_error": "In our tests on 54 crystals with direct gaps over 1.2 eV, it missed the refractive index measured below the gap by 3% on average, while Abbe numbers were about a quarter too high, and absorption near the edge was often only half the measured."}, "notes": ["The remaining notes are on the crystal's structure and ground state.", "The gap in r²SCAN is typically 20 to 30% too narrow, by our tests."], "values": {"refractive_index_at_long_wavelengths": 1.73, "electronic_permittivity": 2.98, "refractive_index_at_589_nm": 1.75, "refractive_index_at_589_nm_by_polarisation": {"along b": 1.74, "nearly perpendicular to the ab plane": 1.74, "at 9° from a": 1.76}, "birefringence_at_long_wavelengths": 0.018, "birefringence_at_589_nm": 0.019, "abbe_number": 52, "onset_of_direct_absorption_at_1_per_μm_eV": 5.38, "onset_above_band_gap_eV": 0.29, "onset_of_direct_absorption_at_10_per_μm_eV": 6.41, "direct_absorption_at_589_nm_per_μm": 0, "efficiency_of_an_ideal_solar_cell_0.5_μm_thick_by_direct_absorption_percent": 0.0}, "structure": {"cell": {"a": 5.602, "b": 8.142, "c": 8.146, "beta": 89.99}, "sites": [["Ba", "2a", 0.0022, 0, 0.0919], ["Ba", "2a", 0.0144, 0.6757, 0.4176], ["Ga", "2a", 0.4751, 0.4773, 0.6082], ["Ga", "2a", 0.4994, 0.3354, 0.2456], ["Si", "2a", 0.4616, 0.1953, 0.8902], ["O", "2a", 0.2064, 0.9796, 0.3869], ["O", "2a", 0.2531, 0.6953, 0.1038], ["O", "2a", 0.3129, 0.6654, 0.6808], ["O", "2a", 0.318, 0.4144, 0.4157], ["O", "2a", 0.3307, 0.2518, 0.0647], ["O", "2a", 0.3386, 0.0158, 0.8441], ["O", "2a", 0.3494, 0.3217, 0.7543]], "relaxed_in": "r²SCAN", "starting_structure": "a guess, made by putting other elements into another crystal's structure, and relaxing or resizing it with learned potentials"}, "ground_state": {"method": "r²SCAN", "program": "dft", "energy_above_hull_meV_per_atom": 0, "magnetic_order": "none"}, "notes_on_the_results": {"notes": ["Every transition is moved up by 1.09 eV, which makes the least direct gap 5.10 eV, as in HSE06. That is also its band gap, to within 0.02 eV.", "The transition across r²SCAN's least direct gap, at Γ, is weak: its Kane energy 2|p|²/m is 0.36 eV, as a mean over polarisations. The first transition at that point whose mean Kane energy is 1 eV or more lies 0.60 eV higher.", "Some polarisation reaches 1 per μm at 5.22 eV, and at 5.71 eV all of them do, a spread of 0.49 eV. The first polarisation lies along b and the last along a, 90° apart.", "Up to 12 eV, the mean ε₂, smoothed, has a peak of 3.2 at 11.0 eV.", "The onsets share the error of HSE06's gap. In our tests on crystals other than halides to which it gave 4 to 6 eV, HSE06 missed 14 measured band gaps by 0.4 eV on average, nearly always too narrow, and 28 edges of absorption by as much, either way."]}, "run_times": {"this_property": ["HSE06 single point with band energies (24 atoms, 16 k-points, bands at 4 k-points): 33 s on 16 vCPUs (AMD EPYC).", "r²SCAN single point with independent-particle optics, 2 runs (24 atoms, 48 k-points): 57 s (1 k-point for the optics, 64 empty bands) and 19 min (97 empty bands) on 4 vCPUs (AMD EPYC).", "Together these used 89 vCPU-minutes."]}}